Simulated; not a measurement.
{"material": "amorphous C₇₁H₁₅Si₁₄ at 2.812 g/cm³", "nominal_atomic_percent": {"C": 71.0, "H": 15.0, "Si": 14.0}, "how_its_cells_were_made": "Learned potentials (NEPs) cooled 6 melts of about 112 atoms (starting temperature 4000 K) at 35 to 140 K/ps, at the stated density. Of several coolings of each, the amorphous one of lowest energy was annealed by the learned potential PET-MAD. The amorphous ones were 5 from NEP89. VASP, in r²SCAN+rVV10 without spin, then relaxed each glass's atoms at 0 K. Springs hindered gas molecules from forming while it was hot. The density is an input. So fast a quench leaves far more dangling bonds than a real film has, and the composition may really crystallise or unmix.", "remarks": ["Some of these results are doubtful; see the notes after them."], "cell": "Number 2 of 5. One cell's values scatter about the glass's.", "atoms_in_the_cell": {"C": 78, "H": 16, "Si": 16}, "structure": {"method": "A learned potential's quench, last relaxed in r²SCAN+rVV10 by our DFT code.", "cubic_cell_side_angstrom": 9.391, "positions_angstrom": {"C": [[1.25, 2.15, 3.36], [8.26, 0.3, 3.85], [6.99, 1.06, 8.32], [5.76, 9.07, 0.51], [3.51, 2.49, 2.72], [2.16, 4.4, 3.47], [1.16, 1.93, 8.04], [1.57, 7.2, 7.36], [6.57, 8.79, 5.79], [5.83, 5.25, 3.65], [7.21, 3.05, 3.43], [4.25, 6.19, 5.26], [4.59, 4.59, 3.28], [6.79, 4.32, 8.76], [2.66, 8.21, 2.08], [7.4, 7.39, 3.65], [5.83, 1.18, 7.41], [5.13, 7.58, 2.73], [0.25, 8.0, 2.71], [7.12, 4.56, 3.41], [5.47, 4.24, 8.21], [2.24, 2.35, 8.76], [5.24, 5.02, 7.09], [3.66, 2.57, 5.52], [2.85, 1.46, 5.58], [6.03, 0.89, 2.77], [4.93, 2.7, 4.85], [0.35, 9.11, 8.24], [2.99, 0.17, 5.01], [4.01, 5.38, 6.43], [7.9, 0.62, 1.24], [6.1, 0.76, 6.02], [4.74, 8.3, 7.33], [3.25, 3.16, 8.19], [4.29, 7.28, 8.35], [1.72, 8.57, 8.02], [7.08, 3.68, 0.59], [6.02, 6.81, 3.57], [4.74, 3.1, 3.25], [2.34, 3.01, 3.11], [7.46, 0.48, 2.57], [0.02, 1.15, 8.62], [0.09, 6.87, 7.55], [4.46, 0.23, 9.34], [8.86, 8.14, 8.0], [8.0, 6.82, 1.31], [6.03, 7.9, 6.67], [4.63, 0.36, 7.85], [7.7, 5.14, 7.95], [1.31, 0.78, 2.96], [6.9, 0.4, 0.21], [1.01, 6.31, 1.18], [9.03, 6.35, 0.53], [6.04, 2.49, 2.66], [8.95, 5.8, 8.54], [6.05, 2.93, 1.21], [5.2, 0.46, 3.92], [4.02, 9.12, 4.11], [5.61, 7.86, 1.4], [5.64, 6.16, 4.85], [8.33, 7.36, 2.58], [0.3, 9.24, 3.5], [3.75, 7.87, 3.29], [6.58, 6.79, 0.89], [2.4, 0.32, 2.25], [8.16, 1.49, 7.82], [4.52, 3.34, 8.76], [8.41, 2.13, 6.53], [9.12, 1.34, 0.73], [5.52, 1.37, 4.98], [4.17, 1.38, 0.81], [3.43, 1.28, 1.95], [7.64, 8.47, 4.72], [1.32, 7.49, 2.03], [0.43, 2.63, 4.41], [4.91, 2.6, 0.51], [3.36, 5.2, 3.49], [3.28, 6.58, 4.2]], "H": [[6.6, 6.87, 9.2], [5.54, 2.22, 7.34], [8.09, 2.85, 2.78], [3.76, 0.84, 7.41], [0.63, 1.06, 1.25], [2.41, 9.25, 7.53], [6.13, 5.82, 1.11], [7.8, 8.21, 8.14], [3.25, 4.61, 1.2], [4.04, 8.27, 6.49], [2.12, 8.45, 9.07], [7.34, 4.8, 2.35], [2.22, 2.22, 0.44], [5.05, 6.57, 8.62], [5.54, 3.48, 5.29], [5.51, 0.62, 1.9]], "Si": [[0.62, 4.85, 2.44], [8.87, 3.28, 0.96], [0.56, 4.13, 8.56], [2.92, 3.84, 6.5], [1.62, 6.75, 5.36], [8.52, 5.52, 4.14], [1.08, 4.3, 5.12], [1.22, 9.0, 5.16], [8.11, 1.97, 4.73], [2.99, 6.19, 7.85], [3.81, 8.03, 0.54], [1.0, 1.69, 6.18], [8.63, 3.97, 6.7], [8.64, 7.11, 5.77], [6.62, 6.13, 6.53], [2.25, 5.17, 0.29]]}}, "density": {"method": "It's an input.", "g_per_cm3": 2.81}, "pressure": {"method": "The static pressure at that density, in r²SCAN+rVV10 by our DFT code.", "known_error": "It was within 1.5 GPa of VASP's in 19 films. It depends on the quench, and isn't a prediction of a deposited film's stress.", "caution": "Some of these results are doubtful; see the notes after them.", "gpa": 12.4, "notes_on_the_results": {"caution": ["At this density the quenched network is strongly compressed, so the values below aren't those of a film that is free of stress."]}}, "thermal_conductivity": {"method": "Calculated by the harmonic theory of Allen and Feldman, in r²SCAN+rVV10 without spin, by our plane-wave PAW DFT code. That relaxed the cell's atoms again at its volume, to 0.003 eV/Å, and found its force constants by perturbation theory, at 500 eV and the k-point (¼, ¼, ¼). They were interpolated to 4×4×4 wavevectors. The long-ranged forces of the Born charges are left out in this cell, where the filled and empty levels at that k-point, which may be a defect's, lie within 0.5 eV, and the levels there are smeared by 0.05 eV. A mode's diffusivity sums its couplings to the others by the heat flux, and we gave that sum's delta function a Gaussian's standard deviation of 2.4 meV, which is four spacings of the lower half of the modes. The modes have Bose–Einstein statistics, and the structure is frozen at every temperature. Anharmonicity, the long free paths of sound waves, any electrons' heat and a film's interfaces are left out.", "known_error": "It failed its check, and can read far too low. For 17 films of silicon nitride, silicon and carbon at room temperature, it gave a median 0.7 of the measured value, and 0.4 to 1.0 for eight in ten. It told them apart no better than one constant does. Hydrogenated silicon came out at a third of the measured value, and a bulk diamond-like carbon at under a tenth. Three carbon films read 0.8 to 1.5 at room temperature, and 0.4 to 0.9 at 100 K.", "cautions": ["Some of these results are doubtful; see the notes after them."], "at_300_k_w_per_m_k": 1.32, "along_x_y_and_z_at_300_k_w_per_m_k": [1.4, 1.25, 1.29], "by_temperature_w_per_m_k": {"100 K": 0.414, "150 K": 0.702, "200 K": 0.951, "250 K": 1.15, "300 K": 1.32, "400 K": 1.55, "500 K": 1.7, "600 K": 1.79}, "notes_on_the_results": {"cautions": ["In this cell, halving or doubling the Gaussian changes the value at 100 K by 22%."]}}, "notes_on_the_results": {"remarks": ["1 of the 6 melts ended with crystallites or stacked layers, and is left out."]}, "run_times": ["r²SCAN+rVV10 relaxation, perturbation theory and Allen–Feldman sums in our DFT code (110 atoms): 309 s on 16 vCPUs (AMD EPYC)."]}